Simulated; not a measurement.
{"material": "amorphous HfO₂ on monolayer WSe₂", "family": "amorphous insulators on monolayer channels", "design": {"channel": "WSe2", "host": "Hf", "guest": "Hf", "share": 0.4, "nitrogen": 0}, "what": "one periodic stack of amorphous HfO₂ and monolayer WSe₂, with two interfaces", "formula": "Hf39W12H8O82Se24", "method": "A stack is periodic, with one perfect trigonal prismatic sheet of 12 formula units between the two faces of a film of the insulator. The film was melted and quenched alone by the learned potential PET-MAD, with every mass set to 25 u, and four hydrogens on each face, which extra anions balance (two H₂O in an oxide). Restraints kept it within 21 Å, the anions apart, and each hydrogen on an anion near its face. That potential, with D3's dispersion, laid the sheet on the film and set the stack's height. Then r²SCAN+rVV10 relaxed its atoms for up to about eight steps at Γ, and r²SCAN at one other k-point lined up the sheet and the film's middle by the potentials at their atoms. The insulator's edges are medians over 6 cells of the glass alone, which PET-MAD quenched and r²SCAN relaxed. They are from PBE0 with 1/ε∞ of exact exchange, in one snapshot of PET-MAD's zero-point and 300 K vibrations. The sheet is cut from the 2H crystal, as r²SCAN+rVV10 relaxes that. Its edges are the free sheet's in HSE06, each moved as spin–orbit coupling moves r²SCAN's. The code is our DFT code, but for the crystal, the spin–orbit shifts and the glass's ε∞, which are VASP's.", "check_against_measurements": {"summary": "This method failed its check, against 20 barriers for holes by photoemission on MoS₂ and WS₂ of one or more layers. A change of insulator was 1.31 eV off (root mean square), where 0.5 was allowed and predicting no change gives 1.28. The values were 1.0 eV off, and the worst, one each of TiO₂ and ZnO, 2.5 eV. Three changes of channel on silica were 0.95 eV off, against 0.57. Six conduction edges by internal photoemission were from 0.4 eV too low to 1.4 eV too high. These figures are from before hydrogen was tethered to the anions in the melt. The channel's gap, which the barrier for electrons subtracts, is unchecked, as are the density, the permittivity and the bonds.", "properties": {}}, "caveats": ["The barriers rest on the dipoles of the film's faces, which the potential and the assumed amount of hydrogen set, and the standard errors leave that out. The potential feels no long-range field, and nothing keeps a film unpolarised. So a stack's barriers are for the film's middle, between faces whose own can differ by 2 eV. An insulator that is grown on a sheet may meet it quite differently, and its screening of the sheet's gap isn't included.", "A stack has a gap if r²SCAN gives it over 0.3 eV at its one k-point. The others are averaged in, and the mean is unsound if they are the majority.", "By our own rule, a cell is partly crystallised if its cations' strongest Bragg peak is over half a perfect crystal's. Glassy ones have 0.15 to 0.4 of it, and some lie between.", "The hybrid's gaps of these glasses can miss those of real films by about 2 eV either way. Silica's is 9.9 eV against a measured 8.9 (Afanas'ev and Stesmans, 2000).", "The quick quench leaves defects in some films, such as molecules of water, or silicon with under four anions."], "this_stack": {"electron_barrier_ev": 1.383, "hole_barrier_ev": 3.086, "r2scan_gap_at_one_k_point_ev": 2.3}, "mean_of_all_stacks": {"electron_barrier_ev": 1.555, "hole_barrier_ev": 2.914, "percent_with_a_gap": 100.0}, "partly_crystallised": false, "strongest_bragg_peak_of_the_cations": 0.371, "closest_pair_across_without_hydrogen": {"atoms": "Se–O", "angstrom": 3.0}, "hydrogens_on_no_anion": 0, "quench_ps": 13.8, "structure_from_learned_potential": {"lattice_angstrom": [[11.424, 0.0, 0.0], [-5.712, 9.894, 0.0], [0.0, 0.0, 25.767]], "sites_fractional": [["W", 0.1598, 0.6571, 0.0596], ["Se", 0.8275, 0.3246, 0.9948], ["Se", 0.8256, 0.3228, 0.1239], ["W", 0.3249, 0.9888, 0.0586], ["Se", 0.9933, 0.657, 0.9951], ["Se", 0.9933, 0.6573, 0.1243], ["W", 0.1598, 0.157, 0.0595], ["Se", 0.8263, 0.8233, 0.9951], ["Se", 0.8272, 0.8244, 0.1245], ["W", 0.3263, 0.4891, 0.0598], ["Se", 0.9933, 0.1573, 0.995], ["Se", 0.9933, 0.1569, 0.1244], ["W", 0.4937, 0.8239, 0.0592], ["Se", 0.1597, 0.4894, 0.9958], ["Se", 0.1599, 0.4904, 0.1242], ["W", 0.4931, 0.3244, 0.059], ["Se", 0.1589, 0.9903, 0.9945], ["Se", 0.1603, 0.9905, 0.1239], ["W", 0.6613, 0.6568, 0.0602], ["Se", 0.3264, 0.3239, 0.9947], ["Se", 0.3269, 0.3233, 0.1242], ["W", 0.8269, 0.9905, 0.0596], ["Se", 0.4941, 0.6558, 0.9962], ["Se", 0.4932, 0.6571, 0.1241], ["W", 0.6607, 0.1568, 0.0587], ["Se", 0.3266, 0.8223, 0.9947], ["Se", 0.3269, 0.824, 0.1236], ["W", 0.8264, 0.4904, 0.0599], ["Se", 0.4932, 0.1571, 0.9943], ["Se", 0.4916, 0.1556, 0.1219], ["W", 0.9931, 0.824, 0.0596], ["Se", 0.6607, 0.4909, 0.9952], ["Se", 0.6591, 0.4888, 0.1244], ["W", 0.9926, 0.323, 0.0599], ["Se", 0.6603, 0.9896, 0.9945], ["Se", 0.6598, 0.9908, 0.1237], ["Hf", 0.5511, 0.9732, 0.7024], ["Hf", 0.7485, 0.3198, 0.6208], ["O", 0.6357, 0.6601, 0.6331], ["O", 0.1853, 0.8939, 0.6823], ["Hf", 0.6507, 0.0263, 0.3773], ["O", 0.9166, 0.3727, 0.6677], ["Hf", 0.5097, 0.293, 0.7416], ["O", 0.1639, 0.6296, 0.3831], ["O", 0.404, 0.6771, 0.4371], ["O", 0.358, 0.2149, 0.3906], ["O", 0.7934, 0.5068, 0.6509], ["O", 0.1147, 0.2907, 0.543], ["O", 0.4148, 0.4946, 0.3618], ["O", 0.8628, 0.078, 0.3648], ["O", 0.8924, 0.8522, 0.5975], ["Hf", 0.0938, 0.4642, 0.541], ["O", 0.4891, 0.9281, 0.8579], ["Hf", 0.1864, 0.7631, 0.7666], ["O", 0.8844, 0.3578, 0.56], ["Hf", 0.495, 0.2725, 0.5494], ["O", 0.4141, 0.8594, 0.7568], ["O", 0.0681, 0.0071, 0.3889], ["Hf", 0.3481, 0.0849, 0.6501], ["O", 0.5807, 0.2847, 0.4699], ["O", 0.904, 0.0276, 0.6611], ["O", 0.3411, 0.2345, 0.693], ["O", 0.4898, 0.6581, 0.7766], ["Hf", 0.3032, 0.3723, 0.5018], ["Hf", 0.0223, 0.9343, 0.6818], ["O", 0.0731, 0.964, 0.509], ["Hf", 0.8082, 0.5749, 0.729], ["O", 0.7066, 0.1455, 0.6637], ["O", 0.1304, 0.5478, 0.6103], ["O", 0.7355, 0.5883, 0.8055], ["O", 0.5572, 0.6764, 0.8669], ["O", 0.3271, 0.2092, 0.5002], ["O", 0.7608, 0.153, 0.4404], ["O", 0.8957, 0.4316, 0.3697], ["Hf", 0.0388, 0.1438, 0.6016], ["O", 0.3315, 0.6402, 0.9018], ["Hf", 0.5599, 0.3156, 0.3927], ["O", 0.6737, 0.4164, 0.3212], ["O", 0.6626, 0.5248, 0.4035], ["Hf", 0.8069, 0.6474, 0.6005], ["O", 0.9871, 0.3717, 0.4664], ["Hf", 0.2064, 0.752, 0.6346], ["O", 0.9841, 0.6557, 0.7615], ["O", 0.4254, 0.4089, 0.5665], ["Hf", 0.7259, 0.2809, 0.2935], ["O", 0.2766, 0.8133, 0.5601], ["O", 0.5865, 0.5078, 0.729], ["O", 0.9078, 0.0261, 0.4583], ["O", 0.0873, 0.0662, 0.7376], ["O", 0.4705, 0.9296, 0.4831], ["O", 0.4499, 0.9175, 0.3743], ["O", 0.1904, 0.6539, 0.7014], ["Hf", 0.209, 0.2679, 0.7333], ["O", 0.9834, 0.6218, 0.2959], ["O", 0.5417, 0.262, 0.63], ["Hf", 0.7642, 0.284, 0.4934], ["O", 0.4605, 0.1006, 0.7185], ["Hf", 0.8256, 0.6047, 0.346], ["O", 0.898, 0.7041, 0.5194], ["Hf", 0.2013, 0.0621, 0.445], ["O", 0.2414, 0.2596, 0.2881], ["O", 0.296, 0.472, 0.7158], ["Hf", 0.8233, 0.2508, 0.7302], ["Hf", 0.7368, 0.883, 0.6227], ["O", 0.8613, 0.747, 0.6889], ["O", 0.6318, 0.1757, 0.5529], ["O", 0.5072, 0.4275, 0.882], ["Hf", 0.3386, 0.8063, 0.4287], ["Hf", 0.4185, 0.7397, 0.8356], ["Hf", 0.7136, 0.5689, 0.4829], ["O", 0.5002, 0.5133, 0.4733], ["O", 0.6891, 0.4595, 0.5547], ["O", 0.6128, 0.8389, 0.688], ["Hf", 0.003, 0.5606, 0.4319], ["O", 0.0371, 0.7315, 0.6006], ["Hf", 0.8654, 0.8846, 0.5145], ["Hf", 0.047, 0.4757, 0.3254], ["O", 0.9436, 0.6852, 0.4067], ["O", 0.7281, 0.362, 0.7383], ["O", 0.85, 0.0252, 0.5615], ["Hf", 0.8606, 0.9036, 0.3867], ["O", 0.5163, 0.2275, 0.8108], ["O", 0.2205, 0.8952, 0.455], ["O", 0.8192, 0.4687, 0.4676], ["O", 0.1752, 0.2609, 0.4379], ["O", 0.6232, 0.2526, 0.2313], ["O", 0.9177, 0.3558, 0.273], ["O", 0.2252, 0.662, 0.8159], ["O", 0.4123, 0.9281, 0.6418], ["Hf", 0.5309, 0.5231, 0.8154], ["O", 0.6473, 0.8444, 0.3818], ["O", 0.2591, 0.9391, 0.803], ["Hf", 0.5399, 0.6454, 0.409], ["O", 0.1249, 0.2877, 0.6537], ["Hf", 0.4785, 0.9604, 0.5569], ["O", 0.1515, 0.0642, 0.6236], ["O", 0.3915, 0.6191, 0.6352], ["Hf", 0.9679, 0.2062, 0.4243], ["O", 0.3013, 0.5425, 0.5297], ["O", 0.8127, 0.763, 0.3313], ["Hf", 0.4562, 0.0309, 0.8047], ["Hf", 0.1085, 0.8042, 0.5264], ["Hf", 0.4949, 0.6209, 0.699], ["O", 0.3734, 0.0735, 0.5716], ["O", 0.6841, 0.6971, 0.5407], ["O", 0.569, 0.8459, 0.5768], ["O", 0.0242, 0.3142, 0.7444], ["O", 0.6876, 0.0772, 0.2982], ["O", 0.106, 0.6306, 0.4989], ["O", 0.6683, 0.086, 0.7638], ["Hf", 0.4828, 0.6213, 0.5715], ["Hf", 0.1223, 0.4549, 0.6824], ["O", 0.6203, 0.1939, 0.3641], ["O", 0.7582, 0.7605, 0.4475], ["Hf", 0.2587, 0.315, 0.3595], ["O", 0.0915, 0.3427, 0.36], ["O", 0.372, 0.3435, 0.7836], ["H", 0.2011, 0.1862, 0.264], ["H", 0.9836, 0.6388, 0.2593], ["H", 0.5868, 0.1875, 0.2038], ["H", 0.7588, 0.0643, 0.2844], ["H", 0.7968, 0.6132, 0.8343], ["H", 0.5374, 0.6462, 0.9025], ["H", 0.2371, 0.6123, 0.8999], ["H", 0.4858, 0.3349, 0.8775]]}, "structure_after_r2scan": {"lattice_angstrom": [[11.424, 0.0, 0.0], [-5.712, 9.894, 0.0], [0.0, 0.0, 25.767]], "sites_fractional": [["W", 0.183, 0.5919, 0.0504], ["Se", 0.8494, 0.2587, 0.9856], ["Se", 0.8494, 0.2584, 0.1156], ["W", 0.3487, 0.9246, 0.0502], ["Se", 0.016, 0.5915, 0.9857], ["Se", 0.0162, 0.592, 0.1152], ["W", 0.183, 0.0918, 0.0505], ["Se", 0.8491, 0.7583, 0.9855], ["Se", 0.8497, 0.7585, 0.1153], ["W", 0.3494, 0.4252, 0.0504], ["Se", 0.0161, 0.0919, 0.9857], ["Se", 0.0162, 0.0918, 0.1153], ["W", 0.516, 0.7593, 0.0509], ["Se", 0.1826, 0.4249, 0.9856], ["Se", 0.1828, 0.4253, 0.1153], ["W", 0.5165, 0.2595, 0.0505], ["Se", 0.1827, 0.9252, 0.9853], ["Se", 0.1825, 0.9249, 0.1152], ["W", 0.6831, 0.5919, 0.0506], ["Se", 0.3494, 0.2585, 0.9857], ["Se", 0.3495, 0.2588, 0.1154], ["W", 0.8494, 0.9251, 0.0505], ["Se", 0.5167, 0.5933, 0.9865], ["Se", 0.5161, 0.5919, 0.1154], ["W", 0.6833, 0.0922, 0.0504], ["Se", 0.3495, 0.7584, 0.9854], ["Se", 0.3487, 0.7584, 0.1154], ["W", 0.8491, 0.4248, 0.0507], ["Se", 0.5161, 0.0923, 0.9857], ["Se", 0.5156, 0.0913, 0.1147], ["W", 0.0162, 0.7587, 0.0503], ["Se", 0.6835, 0.4255, 0.9857], ["Se", 0.6831, 0.4258, 0.1156], ["W", 0.0158, 0.2586, 0.0506], ["Se", 0.6828, 0.9252, 0.9857], ["Se", 0.6833, 0.9257, 0.1154], ["Hf", 0.5451, 0.994, 0.7061], ["Hf", 0.7414, 0.3396, 0.6247], ["O", 0.6297, 0.6817, 0.6336], ["O", 0.1788, 0.913, 0.6868], ["Hf", 0.6428, 0.0432, 0.3801], ["O", 0.9091, 0.3913, 0.6715], ["Hf", 0.5024, 0.316, 0.7474], ["O", 0.1553, 0.6476, 0.3864], ["O", 0.3985, 0.6967, 0.4401], ["O", 0.3507, 0.232, 0.3938], ["O", 0.7877, 0.5271, 0.6539], ["O", 0.1086, 0.3095, 0.5459], ["O", 0.4063, 0.5107, 0.3663], ["O", 0.8547, 0.0964, 0.3669], ["O", 0.8854, 0.8717, 0.5994], ["Hf", 0.0861, 0.4829, 0.5444], ["O", 0.476, 0.9429, 0.8612], ["Hf", 0.1739, 0.7815, 0.7715], ["O", 0.8771, 0.3771, 0.5638], ["Hf", 0.4874, 0.2912, 0.5521], ["O", 0.407, 0.8775, 0.7609], ["O", 0.0619, 0.0256, 0.3913], ["Hf", 0.3425, 0.1054, 0.6543], ["O", 0.5733, 0.2994, 0.4727], ["O", 0.8983, 0.0466, 0.6631], ["O", 0.3334, 0.2521, 0.6978], ["O", 0.4881, 0.6843, 0.7742], ["Hf", 0.2955, 0.3905, 0.5047], ["Hf", 0.0157, 0.9531, 0.6855], ["O", 0.0671, 0.9846, 0.5125], ["Hf", 0.7936, 0.5945, 0.7324], ["O", 0.6998, 0.1644, 0.6674], ["O", 0.1232, 0.567, 0.6138], ["O", 0.7047, 0.5912, 0.8067], ["O", 0.5847, 0.7365, 0.8628], ["O", 0.3208, 0.228, 0.5025], ["O", 0.7534, 0.1706, 0.4432], ["O", 0.8885, 0.4491, 0.3746], ["Hf", 0.0332, 0.162, 0.6045], ["O", 0.3433, 0.5729, 0.8678], ["Hf", 0.5521, 0.3312, 0.3958], ["O", 0.6646, 0.4306, 0.324], ["O", 0.6538, 0.5405, 0.4067], ["Hf", 0.8001, 0.6668, 0.6034], ["O", 0.9798, 0.3892, 0.4701], ["Hf", 0.1995, 0.771, 0.6389], ["O", 0.9711, 0.6768, 0.7656], ["O", 0.4171, 0.4267, 0.569], ["Hf", 0.7042, 0.2886, 0.2938], ["O", 0.2696, 0.8324, 0.5642], ["O", 0.5746, 0.5219, 0.7255], ["O", 0.903, 0.0457, 0.4603], ["O", 0.0773, 0.0843, 0.7409], ["O", 0.4601, 0.9456, 0.4863], ["O", 0.4414, 0.9328, 0.3771], ["O", 0.1817, 0.6724, 0.7062], ["Hf", 0.2014, 0.2867, 0.7372], ["O", 0.9768, 0.6402, 0.3007], ["O", 0.5344, 0.2803, 0.6327], ["Hf", 0.7572, 0.3008, 0.4969], ["O", 0.4556, 0.1225, 0.723], ["Hf", 0.816, 0.6194, 0.3496], ["O", 0.8931, 0.7241, 0.5225], ["Hf", 0.1933, 0.0796, 0.448], ["O", 0.2444, 0.2818, 0.2912], ["O", 0.2888, 0.4893, 0.7179], ["Hf", 0.8161, 0.2714, 0.7342], ["Hf", 0.7299, 0.9032, 0.625], ["O", 0.8511, 0.7669, 0.6911], ["O", 0.6242, 0.193, 0.5563], ["O", 0.5157, 0.4508, 0.8885], ["Hf", 0.3289, 0.8223, 0.4311], ["Hf", 0.4175, 0.7636, 0.8299], ["Hf", 0.7103, 0.5898, 0.4853], ["O", 0.4945, 0.5351, 0.4771], ["O", 0.6807, 0.4789, 0.5575], ["O", 0.6047, 0.8594, 0.6893], ["Hf", 0.9957, 0.5781, 0.4357], ["O", 0.0313, 0.7532, 0.6048], ["Hf", 0.8591, 0.9043, 0.5167], ["Hf", 0.0337, 0.4906, 0.328], ["O", 0.9308, 0.6989, 0.4116], ["O", 0.7211, 0.3824, 0.7412], ["O", 0.8424, 0.0444, 0.5637], ["Hf", 0.8538, 0.9221, 0.3887], ["O", 0.5105, 0.2478, 0.8161], ["O", 0.2119, 0.9127, 0.4581], ["O", 0.8116, 0.485, 0.4718], ["O", 0.1676, 0.2789, 0.4405], ["O", 0.5939, 0.2523, 0.2329], ["O", 0.8981, 0.3702, 0.2774], ["O", 0.2188, 0.6911, 0.8236], ["O", 0.4058, 0.9483, 0.6457], ["Hf", 0.4995, 0.5418, 0.8267], ["O", 0.6411, 0.8622, 0.3846], ["O", 0.2508, 0.9611, 0.8049], ["Hf", 0.5332, 0.6634, 0.4122], ["O", 0.1173, 0.3068, 0.6559], ["Hf", 0.4706, 0.9792, 0.5599], ["O", 0.1455, 0.083, 0.6274], ["O", 0.3835, 0.637, 0.6362], ["Hf", 0.9604, 0.2254, 0.4261], ["O", 0.2934, 0.5612, 0.5317], ["O", 0.8086, 0.7799, 0.3342], ["Hf", 0.4472, 0.0512, 0.809], ["Hf", 0.1025, 0.8244, 0.5303], ["Hf", 0.4889, 0.6368, 0.6995], ["O", 0.3646, 0.0924, 0.575], ["O", 0.6786, 0.7174, 0.542], ["O", 0.5614, 0.8652, 0.5787], ["O", 0.0178, 0.3342, 0.7477], ["O", 0.6719, 0.0876, 0.3006], ["O", 0.0978, 0.6487, 0.5031], ["O", 0.6609, 0.1059, 0.7674], ["Hf", 0.4764, 0.6419, 0.5724], ["Hf", 0.1153, 0.4738, 0.6854], ["O", 0.6108, 0.2086, 0.3666], ["O", 0.7539, 0.7803, 0.4496], ["Hf", 0.251, 0.3318, 0.3625], ["O", 0.0833, 0.3595, 0.3619], ["O", 0.3612, 0.3626, 0.7881], ["H", 0.2472, 0.2302, 0.2626], ["H", 0.0336, 0.7253, 0.284], ["H", 0.5616, 0.1862, 0.2056], ["H", 0.7366, 0.069, 0.2842], ["H", 0.7639, 0.6108, 0.8361], ["H", 0.5882, 0.7323, 0.9002], ["H", 0.2457, 0.5278, 0.8722], ["H", 0.5128, 0.3668, 0.8796]]}, "definitions": "The barrier for holes is the channel's valence edge less the insulator's, and that for electrons is the insulator's conduction edge less the channel's. By our own rule, the glass's valence edge passes over one filled level for every 20 anions, which in oxides usually puts it 0.2 to 0.7 eV under the highest, and with nitrogen can put it further. Its conduction edge passes over up to as many empty levels that are spread over fewer than ten atoms.", "run_times": ["r²SCAN and HSE06 on the channel in our DFT code, 2 runs (3 to 12 atoms): 24 to 45 s each on 16 vCPUs (AMD EPYC, Intel Xeon).", "melt, quench and vibrations of the glass with PET-MAD, 6 runs (99 atoms): 858 to 1,550 s each on 4 vCPUs (AMD EPYC, Intel Xeon).", "r²SCAN relaxation of the glass in our DFT code, 6 runs (99 atoms): 121 to 575 s each on 16 vCPUs (AMD EPYC, Intel Xeon).", "levels of the glass in our DFT code, once with HSE06 and twice with dielectric-dependent PBE0, 6 runs (99 atoms): 457 to 883 s each on 16 vCPUs (AMD EPYC, Intel Xeon).", "melt and quench of the film with PET-MAD, 16 runs (129 atoms): 1,407 to 2,046 s each on 4 vCPUs (AMD EPYC, Intel Xeon).", "relaxation of the sheet on the film with PET-MAD and D3, 16 runs (165 atoms): 352 to 694 s each on 4 vCPUs (AMD EPYC, Intel Xeon).", "r²SCAN+rVV10 relaxation of the stack in our DFT code, 16 runs (165 atoms): 98 to 439 s each on 16 vCPUs (AMD EPYC, Intel Xeon)."]}